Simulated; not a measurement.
{"material": "amorphous Ge₃₃As₁₇Te₅₀", "family": "infrared chalcogenide glasses", "design": {"base": "Te", "second": "As", "second_percent": 17, "third": "Ge", "third_percent": 33, "fourth": null, "fourth_percent": 0}, "nominal_atomic_percent": {"As": 17.0, "Ge": 33.0, "Te": 50.0}, "method": "A learned potential (a NEP) cooled 6 melts of about 100 atoms (starting temperature 1200 K) at 0.7 K/ps, under 0.3 GPa, and another, PET-MAD, annealed them. r²SCAN+rVV10 then relaxed each glass's atoms and volume at 0 K. The melts were cooled under a load, which was chosen to bring six trial glasses near their measured densities. So fast a quench leaves more disorder than a real glass has, and the composition may really crystallise or unmix. The cells were relaxed in r²SCAN+rVV10 at one k-point, without spin, first by VASP and then more tightly by our DFT code, which moved a cell's atoms by up to 0.12 Å. The density, the neighbours, the spectrum and HSE06's levels are our DFT code's, of the cells as it left them. The moduli, the formation energy and any dielectric constant are VASP's, of the cells as VASP had left them. A cell counts as relaxed if no force is over 0.15 eV/Å. A learned potential proposes how the ions follow a strain or a field, and directions in which it slides are pinned. That can leave one cell's modulus a fifth too high. The moduli are Voigt's averages, an upper bound. Neighbours are counted within 0.4 Å of the sum of their covalent radii but not across four-membered rings, and their means are over the atoms. The mean bond length averages each kind of bond's median. The formation energy is from the elements' crystals and molecules, whose runs had their own cutoff and k-meshes, with no correction. The electrons' responses are plain r²SCAN's. The spectrum is our DFT code's, of independent electrons on a 2×2×2 mesh, with the empty bands raised by HSE06's shift. Tauc's line is fitted where α is 100,000 to 400,000 per cm. The index is at 1550 nm, from that spectrum alone. The index leaves out the defects' absorption, below the Tauc gap or under 0.25 eV in r²SCAN. A nearly gapless cell's index can be a fifth from the others'. In plain r²SCAN the mean gap of the cells is 0.51 eV at Γ, but 0.34 eV on the spectrum's mesh, so a gap at Γ can overstate a cell's band gap.", "check_against_measurements": {"summary": "Against measurements on chalcogenide films and glasses, this method's mean error, and its root-mean-square error in a change, were: density 3% low and 4% (32 cases, and 1 with no value); Young's modulus 14% low and 20% (32 cases); index 7% high and 11% (18 cases); dielectric constant κ 4% high and 24% (8 cases, and 2 with no value); Tauc gap 22% low and 29% (27 cases). Over amorphous materials of all sorts, they were 1% high and 2% for 50 bond lengths, and 1% high and 13% for 53 coordination numbers. Between like materials the Tauc gap did no better than predicting no change. There were too few cases to judge dielectric constant κ. No formation energy or thermal conductivity was compared. The check didn't have our DFT code's relaxation, spectra and levels, so the errors with those are untested.", "properties": {"density": {"bar": "met", "least_change_taken_as_resolved": "10%"}, "Young's modulus": {"bar": "missed, with an error in a change of 20%, against a bar of 13% and 44% for predicting no change", "least_change_taken_as_resolved": "22%"}, "refractive index": {"bar": "missed, with an error in a change of 11%, against a bar of 3.5% and 22% for predicting no change", "least_change_taken_as_resolved": "13%"}, "mean bond length": {"bar": "missed, with an error in a change of 2.7% among films, against a bar of 2% and 22% for predicting no change", "least_change_taken_as_resolved": "4%"}, "mean coordination number": {"bar": "missed, with an error in a change of 13% (15% among films), against a bar of 10% and 69% for predicting no change", "least_change_taken_as_resolved": "17%"}}, "failed": {"Tauc gap, between like materials": "an error in a change of 29%, against a bar of 9% and 24% for predicting no change"}}, "density_g_per_cm3": {"mean": 5.301, "standard_error": 0.033, "cells": 6}, "youngs_modulus_gpa": null, "refractive_index": null, "static_dielectric_constant": {"mean": 21.853, "standard_error": 1.836, "cells": 2}, "tauc_gap_ev": {"mean": 0.597, "standard_error": 0.042, "cells": 6}, "mean_coordination": {"mean": 2.85, "standard_error": 0.015, "cells": 6}, "mean_bond_length_angstrom": {"mean": 2.626, "standard_error": 0.005, "cells": 6}, "formation_energy_ev_per_atom": {"mean": 0.066, "standard_error": 0.002, "cells": 6}, "reuss_lower_bound_on_youngs_modulus_gpa": null, "neighbours": {"As": {"As": {"number": 0.922, "median_distance_angstrom": 2.484}, "Ge": {"number": 1.176, "median_distance_angstrom": 2.482}, "Te": {"number": 0.931, "median_distance_angstrom": 2.64}}, "Ge": {"As": {"number": 0.606, "median_distance_angstrom": 2.482}, "Ge": {"number": 0.343, "median_distance_angstrom": 2.526}, "Te": {"number": 2.687, "median_distance_angstrom": 2.664}}, "Te": {"As": {"number": 0.317, "median_distance_angstrom": 2.64}, "Ge": {"number": 1.773, "median_distance_angstrom": 2.664}, "Te": {"number": 0.18, "median_distance_angstrom": 2.822}}}, "spectrum": {"note": "Near and below the gap it includes the defect states that so fast a quench leaves. There one cell's transition can dominate, and so coarse a mesh can exaggerate it. Points that those lowest transitions dominate are left out.", "photon_energy_ev": [0.1, 1.1, 1.6, 2.1, 2.6, 3.1, 3.6], "epsilon_2": [0.0, 6.486, 10.865, 13.16, 14.115, 14.652, 14.335]}, "each_cells_hse06_gap_between_levels_at_gamma_ev": [0.656, 0.822, 0.93, 0.697, 0.748, 0.65], "hse06_shift_of_the_spectrum_ev": 0.299, "each_cells_refractive_index": [null, 4.276, 3.999, null, 4.333, 4.23], "notes_on_the_results": {"why_null": "Values of refractive_index and each_cells_refractive_index that aren't known to be sound are left out. Values of youngs_modulus_gpa and reuss_lower_bound_on_youngs_modulus_gpa that aren't known to be sound are left out.", "remarks": ["Cell 1 gave no response to a field. As VASP had left it, its gap in r²SCAN is under 0.25 eV on the spectrum's finer mesh, which is too narrow for a finite field, and its response is left out.", "Cell 4 gave no response to a field. As VASP had left it, its gap in r²SCAN is under 0.25 eV on the spectrum's finer mesh, which is too narrow for a finite field, and its response is left out.", "HSE06's highest filled and lowest empty levels at Γ may be a defect's.", "HSE06's shift is how much further apart it puts the six levels on each side of the gap, on average, than r²SCAN does.", "Tauc's line is fitted to the cells' mean r²SCAN spectrum of independent electrons, raised by HSE06's shift, where α is 100,000 to 400,000 cm⁻¹.", "The cells that have a spectrum have a mean density of 5.301 g/cm³."]}, "run_times": ["melt and quench on a learned NEP in LAMMPS, and an anneal on PET-MAD-S 1.6, 6 runs (96 to 104 atoms): 1,111 to 1,250 s each on 4 vCPUs (AMD EPYC).", "r²SCAN+rVV10 relaxation in our DFT code, 6 runs (96 to 104 atoms): 65 to 282 s each on 8 vCPUs (AMD EPYC, Intel Xeon).", "r²SCAN optical spectrum and HSE06 levels in our DFT code, 6 runs (96 to 104 atoms): 96 to 225 s each on 16 vCPUs (AMD EPYC)."]}